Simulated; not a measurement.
{"formula": "CsCdAuSe2", "space_group": "Cmme", "property": "Bader charges", "method": {"name": "r²SCAN+rVV10, with Bader's analysis of the density", "program": "our DFT code", "known_error": "In our tests on over 100 crystals, our DFT code's and VASP's mean charges of an element differed by 0.01 e in the median, and by about 0.3 e at most, in perchlorates, where our DFT code's match a calculation with all the electrons."}, "notes": ["A Bader charge is not an oxidation state: in a salt it's usually smaller, and in an alloy it also counts how the atoms share the space.", "Our own script averages the atoms' charges, and gives any maximum of the density on a bond between two like atoms of a non-metal or metalloid to those atoms.", "The values leave out spin–orbit coupling.", "The remaining notes are on the crystal's structure and ground state.", "The gap in r²SCAN+rVV10 is typically 20 to 30% too narrow, by our tests."], "values": {"mean_charges_e": {"Cs": 0.81, "Cd": 0.77, "Au": -0.1, "Se": -0.74}, "mean_basin_volumes_Å3": {"Cs": 37.5, "Cd": 19.7, "Au": 28.0, "Se": 32.6}}, "structure": {"cell": {"a": 6.638, "b": 14.254, "c": 6.362}, "sites": [["Cs", "4g", 0, 0.25, 0.2735], ["Cd", "4a", 0.25, 0, 0], ["Au", "4d", 0, 0, 0.5], ["Se", "8m", 0, 0.114, 0.7846]], "relaxed_in": "r²SCAN+rVV10", "starting_structure": "a calculated one, made by putting other elements into a structure from the Materials Project or the Crystallography Open Database and relaxing it with the learned potential PET-OMat"}, "ground_state": {"method": "r²SCAN+rVV10", "program": "our DFT code", "energy_above_hull_meV_per_atom": 0, "magnetic_order": "none"}, "run_times": {"this_property": ["Our DFT code, r²SCAN+rVV10 single point with Bader charges (10 atoms, 128 k-points): 42 s on 4 vCPUs (Intel Xeon)."]}}